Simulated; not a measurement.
{"formula": "Sr5Pt2", "space_group": "C2/c", "property": "Bader charges", "method": {"name": "r²SCAN, with Bader's analysis of the density", "program": "our DFT code", "known_error": "In our tests on over 100 crystals, our DFT code's and VASP's mean charges of an element differed by 0.01 e in the median, and by about 0.3 e at most, in perchlorates, where our DFT code's match a calculation with all the electrons."}, "notes": ["Sites are numbered by element in the order of the structure's list, and are given only where an element's atoms differ by 0.05 e or more.", "A Bader charge is not an oxidation state: in a salt it's usually smaller, and in an alloy it also counts how the atoms share the space.", "Our own script averages the atoms' charges, and gives any maximum of the density on a bond between two like atoms of a non-metal or metalloid to those atoms.", "Electrons between the atoms, as in an electride, count as an atom's unless the density has a maximum there.", "The values leave out spin–orbit coupling."], "structure": {"cell": {"a": 17.385, "b": 7.159, "c": 8.051, "beta": 97.03}, "sites": [["Sr", "4e", 0, 0.0647, 0.25], ["Sr", "8f", 0.091, 0.4039, 0.9131], ["Sr", "8f", 0.2143, 0.0766, 0.3234], ["Pt", "8f", 0.1118, 0.2134, 0.585]], "relaxed_in": "r²SCAN", "starting_structure": "a calculated one from the Open Quantum Materials Database"}, "values": {"mean_charges_e": {"Sr": 1.04, "Pt": -2.61}, "charges_of_unlike_sites_e": {"Sr1": 1.2, "Sr2": 1.01, "Sr3": 1.0}, "mean_basin_volumes_Å3": {"Sr": 27.8, "Pt": 54.7}}, "ground_state": {"method": "r²SCAN", "program": "our DFT code", "energy_above_hull_meV_per_atom": 7, "magnetic_order": "none"}, "run_times": {"this_property": ["Our DFT code, r²SCAN single point with Bader charges (14 atoms, 192 k-points): 24 s on 16 vCPUs (AMD EPYC)."]}}